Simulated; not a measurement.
{"formula": "AgSbF6", "space_group": "P-31c", "property": "relaxed structure and formation energy", "method": {"name": "r²SCAN", "program": "dft", "known_error": "On oxides and halides in our tests, it missed measured formation enthalpies by 0.07 eV per atom and volumes by 1% on average. Its competing phases and elements may have used any of our builds. Put on one zero, their energies agreed within 0.13 meV per atom in nine of ten, but about one magnetic run in fifty ended in another state."}, "notes": ["A learned potential took the relaxation's first steps, and DFT finished it. No distortion of lower symmetry was looked for, except any that an order of spins or orbitals brings, so the crystal may be unstable against one.", "The values with spin–orbit coupling rest on a further run, with no atom moved. All the others leave it out.", "The hull is built from a list of measured and predicted phases of these elements, in the same method. Most of those were relaxed by a learned potential and then loosely by DFT, which in a few left the potential's cell as it was.", "In our tests the cohesive energies of 22 transition metals missed by 0.4 eV per atom on average, and a compound carries its elements' errors in proportion.", "The formation energy is relative to fcc Ag, rhombohedral Sb and F₂ molecules.", "r²SCAN puts Cu's and Ag's filled d levels too high, so such a compound's gap is typically 1 to 2 eV too narrow, and can close."], "structure": {"cell": {"a": 5.267, "c": 10.605}, "sites": [["Ag", "2c", "1/3", "2/3", 0.25], ["Sb", "2b", 0, 0, 0], ["F", "12i", -0.0073, 0.2892, 0.1044]], "relaxed_in": "r²SCAN", "before_relaxation": {"source": "a calculated one from the Alexandria database", "space_group": "P-31c", "cell": {"a": 5.519, "c": 10.631}, "sites": [["Ag", "2c", "1/3", "2/3", 0.25], ["Sb", "2b", 0, 0, 0], ["F", "12i", 0.0098, 0.289, 0.1053]]}}, "values": {"formation_energy_eV_per_atom": -2.221, "energy_above_hull_meV_per_atom": 0, "cohesive_energy_eV_per_atom": 3.56, "band_gap_eV": 2.33, "gap_is_direct": true, "least_direct_gap_eV": 2.33, "density_g_per_cm3": 4.48, "volume_Å3_per_atom": 15.92, "magnetic_order": "none", "formation_energy_with_spin_orbit_eV_per_atom": -2.214, "band_gap_with_spin_orbit_eV": 2.23, "least_direct_gap_with_spin_orbit_eV": 2.23, "dimensions_of_bonding": 3, "is_polar": false, "nearest_neighbours_Å": {"Sb–F": 1.9, "Ag–F": 2.45}, "neighbours": {"Ag": "6 F at 2.45 Å [AgF₆ octahedron, angles 84 to 101°]", "Sb": "6 F at 1.90 Å [SbF₆ octahedron]", "F": "1 Sb at 1.90 Å and 1 Ag at 2.45 Å (Sb–F–Ag 136°)"}, "lowest_mixture_of_other_formulas": [{"formula": "Ag3Sb4F24", "space_group": "I-43d", "share_of_atoms": 0.912, "formation_energy_eV_per_atom": -2.239, "structure_is_from": "the Materials Project"}, {"formula": "Ag2F", "space_group": "P-3m1", "share_of_atoms": 0.055, "formation_energy_eV_per_atom": -0.847, "structure_is_from": "the Materials Project"}, {"formula": "Sb2F7", "space_group": "P2_1/m", "share_of_atoms": 0.033, "formation_energy_eV_per_atom": -2.489, "structure_is_from": "the Materials Project"}], "energy_above_that_mixture_meV_per_atom": -50}, "measured": ["Measured on AgSbF6 (KSbF6 type, cubic, Ia-3): density 4.75 g/cm³ (pycnometry).", "Measured on AgSbF6 (Ia-3): volume 14.93 Å³/atom (diffraction).", "Measured on AgSbF6 (Ia-3): volume 14.70 Å³/atom (diffraction)."], "notes_on_the_results": {"notes": ["Through its 6 F, Ag shares corners with 6 Sb. Through its 6 F, Sb shares corners with 6 Ag.", "Another structure of this formula, a measured one (COD 1509330) in space group Ia-3, lies 4 meV per atom below the crystal, which counts as a tie, and its volume is about 10% smaller.", "No moments survive from a start with parallel spins.", "The band gap is direct, at Γ."]}, "run_times": {"relaxation_and_ground_state": ["The learned potential PET-MAD, first guess at the structure, which DFT may not use (16 atoms): 18 s on 4 vCPUs (AMD EPYC).", "r²SCAN single point, 3 runs (16 atoms): from 7 s (32 k-points) to 15 s (196 k-points) on 4 vCPUs (AMD EPYC), summing to 32 s.", "r²SCAN relaxation (16 atoms, 48 k-points, 6 steps): 15 s on 4 vCPUs (AMD EPYC).", "r²SCAN single point with band energies, 2 runs (16 atoms, 48 k-points): 8 s (bands at 3 k-points) and 12 s (bands at 35 k-points) on 4 vCPUs (AMD EPYC).", "r²SCAN+SOC single point with band energies (16 atoms, 32 k-points, bands at 9 k-points): 12 s on 16 vCPUs (AMD EPYC).", "Together these used 8.9 vCPU-minutes."]}}